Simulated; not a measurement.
{"formula": "Fe2TiSn", "space_group": "P4/mmm", "property": "relaxed structure and formation energy", "method": {"name": "r²SCAN", "program": "dft", "known_error": "On magnetic metals in our tests, it missed measured formation enthalpies by 0.08 eV per atom and volumes by 2% on average. Its competing phases and elements may have used any of our builds. Put on one zero, their energies agreed within 0.13 meV per atom in nine of ten, but about one magnetic run in fifty ended in another state."}, "notes": ["A learned potential took the relaxation's first steps, and DFT finished it. No distortion of lower symmetry was looked for, except any that an order of spins or orbitals brings, so the crystal may be unstable against one.", "The values with spin–orbit coupling rest on a further run, with no atom moved and the spins started along c. All the others leave it out.", "The hull is built from a list of measured and predicted phases of these elements, in the same method. Most of those were relaxed by a learned potential and then loosely by DFT, which in a few left the potential's cell as it was.", "In our tests the cohesive energies of 22 transition metals missed by 0.4 eV per atom on average, and a compound carries its elements' errors in proportion.", "The states at the Fermi level are averaged over about 0.1 eV.", "r²SCAN puts the magnetic metals Cr, Fe and Co too low in energy beside many of their compounds, so one that has been made can seem unstable, most of all where that element is among its competing phases. In our tests, the formation energies of CoSb, Co₂P, Zr₂Co, HfCo₂, FeGe, FeSi and Cr₃Si lay about 0.1 to 0.2 eV per atom above measured ones, but those of Pt's alloys with Cr or Fe (CrPt₃, FePt, FePt₃ and Fe₃Pt) lay about as far below. r²SCAN puts grey tin, the reference for Sn, about 0.1 eV per atom too far below white tin, the metal (against the real difference in Mehl et al., arXiv:2010.07168). So a metal's formation energy can be about 0.1 eV too high for each Sn atom, as our fit to measured intermetallics also finds, with a wide scatter. That changes its energy above the hull only where elemental Sn is a competing phase.", "r²SCAN can give a metal moments that are too large, or that the real one lacks, and can choose the wrong order."], "caution": "Some of these results are doubtful; see the notes after them.", "values": {"formation_energy_eV_per_atom": -0.078, "energy_above_hull_meV_per_atom": 106, "cohesive_energy_eV_per_atom": 4.4, "band_gap_eV": 0.0, "states_at_fermi_level_per_eV_per_atom": 0.54, "unenhanced_sommerfeld_coefficient_mJ_per_K2_per_mol_of_atoms": 1.28, "density_g_per_cm3": 7.52, "volume_Å3_per_atom": 15.37, "magnetic_order": "ferrimagnetic", "kind_of_order_is_decided_in_this_method": true, "net_moment_μB_per_formula_unit": 4.24, "formation_energy_with_spin_orbit_eV_per_atom": -0.078, "band_gap_with_spin_orbit_eV": 0.0, "states_at_fermi_level_with_spin_orbit_per_eV_per_atom": 0.56, "dimensions_of_bonding": 3, "is_polar": false, "nearest_neighbours_Å": {"Fe–Sn": 2.78, "Fe–Ti": 2.78}, "neighbours": {"Fe": "4 Ti at 2.78 Å, 4 Sn at 2.78 Å and 4 Fe at 2.82 Å [cuboctahedron]", "Ti": "8 Fe at 2.78 Å and 4 Sn at 2.82 Å [cuboctahedron]", "Sn": "8 Fe at 2.78 Å and 4 Ti at 2.82 Å [cuboctahedron]"}, "shortest_distances_of_other_pairs_Å": {"Ti–Ti": 3.86, "Sn–Sn": 3.86}, "lowest_mixture_of_other_formulas": [{"formula": "Fe", "share_of_atoms": 0.5}, {"formula": "Ti6Sn5", "space_group": "P6_3/mmc", "share_of_atoms": 0.344, "formation_energy_eV_per_atom": -0.397, "structure_is_from": "the Materials Project"}, {"formula": "Ti2Sn3", "space_group": "Cmce", "share_of_atoms": 0.156, "formation_energy_eV_per_atom": -0.303, "structure_is_from": "the Materials Project"}], "energy_above_that_mixture_meV_per_atom": 106}, "measured": ["Measured on TiFe2Sn (Fm-3m): volume 13.96 Å³/atom (diffraction).", "Measured on TiFe2Sn (Fm-3m): volume 14.01 Å³/atom (diffraction)."], "structure": {"cell": {"a": 3.99, "c": 3.863}, "sites": [["Fe", "2e", 0, 0.5, 0.5], ["Ti", "1a", 0, 0, 0], ["Sn", "1c", 0.5, 0.5, 0]], "relaxed_in": "r²SCAN", "before_relaxation": {"source": "a calculated one from the Open Quantum Materials Database", "space_group": "P4/mmm", "cell": {"a": 4.203, "c": 3.108}, "sites": [["Fe", "2e", 0, 0.5, 0.5], ["Ti", "1a", 0, 0, 0], ["Sn", "1c", 0.5, 0.5, 0]]}}, "notes_on_the_results": {"notes": ["The crystal's relaxation moved far from the starting structure.", "The formation energy is relative to ferromagnetic bcc Fe, ω-Ti (lower in r²SCAN than its usual form) and grey Sn.", "Another structure of this formula, a measured one (COD 1523643) in space group Fm-3m, lies 37 meV per atom below the crystal. That structure has a formation energy of −0.115 eV per atom and 14.4 Å³ per atom, and is listed with 4 atoms in its primitive cell. On its own mesh of k-points, that structure's gap is zero in r²SCAN."]}, "run_times": {"relaxation_and_ground_state": ["The learned potential PET-OMat, first guess at the structure, which DFT may not use (4 atoms): 9 s on 4 vCPUs (AMD EPYC).", "r²SCAN single point, 4 runs (4 atoms, spin-polarised): from 11 s (800 k-points, light settings) to 20 s (686 k-points, light settings) on 4 vCPUs, summing to 56 s.", "r²SCAN relaxation, 2 runs (4 atoms, spin-polarised): 23 s (588 k-points, 5 steps) and 39 s (686 k-points, 10 steps) on 4 vCPUs (Intel Xeon).", "r²SCAN relaxation, 8 runs (spin-polarised): from 5 s (8 atoms, 7×7×7 k-mesh, 2 steps) to 40 s (16 atoms, 192 k-points, 5 steps) on 16 vCPUs, summing to 2.2 min.", "r²SCAN single point, 21 runs: from 6 s (4 atoms, 784 k-points, spin-polarised, light settings) to 49 s (16 atoms, 180 k-points, spin-polarised, light settings) on 4 vCPUs, summing to 7.2 min.", "r²SCAN single point, 2 runs (spin-polarised): 17 s (8 atoms, 9×9×9 k-mesh) and 38 s (16 atoms, 360 k-points) on 16 vCPUs (Intel Xeon).", "r²SCAN single point with band energies (4 atoms, 3,528 k-points, bands at 307 k-points, spin-polarised): 15 s on 16 vCPUs (Intel Xeon).", "r²SCAN single point with density of states (4 atoms, 2,304 k-points, spin-polarised): 29 s on 4 vCPUs (Intel Xeon).", "r²SCAN+SOC single point with density of states (4 atoms, 2,304 k-points): 27 s on 16 vCPUs (Intel Xeon).", "Together these used 1.7 vCPU-hours."]}}